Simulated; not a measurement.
{"defect": "a dangling bond on Si, backed by three Si", "passivant": "H", "place": "0.7 Å into the Si from interface 4, the lower (001) face of Si under SiO₂", "stack": "HfO₂/SiO₂ on Si(001)", "series": ["H on the dangling bonds in a stack of HfO₂/SiO₂ on Si(001)", "H, at the dangling bond that H116 leaves in a stack of HfO₂/SiO₂ on Si(001), and in stacks of the same bonding, by the channel's share of Ge"], "model": "The clean cell has 289 atoms and is 10.9 × 10.9 Å in the plane. It repeats 16 Å of Si, 6 Å of amorphous SiO₂, 10 Å of amorphous HfO₂ and 6 Å of amorphous SiO₂, with no vacuum. The cell is a periodic stack of 16 Å of Si(001), at its own r²SCAN lattice in the plane, and 10 Å of amorphous HfO₂, of about 9.5 g/cm³, with 6 Å of amorphous SiO₂ between them on each side. The channel's two faces have 24 Si–O and 4 Si–H bonds, and 2 Si–Si between their own atoms. The film has just enough oxygen to close every shell. The learned potentials NEP89 and PET-MAD melted the film and cooled it over about 160 ps, with restraints that kept the faces' chosen bonds, the layers and a small dipole, and kept it from crystallising. It was chosen from several such quenches for a clean gap and a weak field in the channel, in r²SCAN. r²SCAN made and undid 24 defects in it, to let it settle, and relaxed its atoms and its period. A real interface has many local structures, and this is only one model.", "method": "Plane-wave PAW DFT in our DFT code, with waves that fade out about a cutoff of 510 eV and end at 561, the one k-point (¼, ¼, ¼) and 0.01 eV of Gaussian smearing. The meta-GGA r²SCAN and the screened hybrid HSE06 each relaxed all the atoms, at a fixed lattice. The learned potential PET-MAD, which knows no charge, relaxed 11 starts of the bare defect and 13 with the passivant, and proposed their forms. Rough neutral single points, and then the relaxed states' orbitals, suggested which charges could be stable with the Fermi level between about -1.6 and 2.7 eV on HSE06's scale below. No charge past ±4 was tried, nor past ±2 in a cell that differs from the clean one only by an O atom or an added H. r²SCAN relaxed the likeliest forms, and any that were built by rule, with the charge +1, 0 or −1 when bare and 0 with the passivant. In each charge that the passivated one held, it also relaxed any new form among the lowest two that another learned potential found from those forms and 32 or more distortions. HSE06 relaxed the lowest of them, and further starts. Each charge's lowest state was then solved again with a free spin and a search for lower electronic states. A charge counts only if it stays at the defect, and its periodic images are removed by this study's own solution of Komsa and Pasquarello's model for layered dielectrics. The single points are only of the charges that HSE06 holds. So small a cell can't show a shallow level. A layer's band edges are calculated apart, in the same functional on a k-mesh, and lined up by the potential at its inner atoms. They are the bulk material's, and lack a thin layer's confinement, though a monolayer's are those of the lone sheet. A crystal's have r²SCAN's shift from spin–orbit coupling, which nothing else has, and a glass's lie in the tails of its bands. No energy has vibrations or temperature.", "known_errors": "Against 10 measured activation energies of H₂'s reaction with dangling bonds and of the H's loss, with zero-point terms, HSE06 was 0.35 eV off on average (16% of their size). That missed our marks, but beat predicting no change between like cases. The others' mean misses were: HISS 0.36 eV (17%), r²SCAN 0.39 eV (18%). At the Si and Ge of a channel, its barriers counted from H₂ in the gas were on average 0.33 eV too low (21%), and its energies to free an H atom 0.48 eV too high (18%). Some of the measured barriers count from H₂ dissolved in the oxide, which could move that first error by 0.1 eV (6%) either way. Those are all in Si, SiGe, SiC or SiO₂, and no other material's, passivant's or step's energy was checked. r²SCAN's anharmonic X–H stretches were on average 2.6% from 12 measured ones, some of them on free surfaces. That failed our check, as it did no better between like cases than predicting no change. Against 10 measured levels of dangling bonds at Si and SiC under SiO₂, HSE06 was 0.58 eV off on average (28% of the gap). That failed our check, as it did no better between like cases than predicting no change. On Si its +1/0 levels were on average 0.31 eV too low (28%), and its 0/−1 levels 0.13 eV too high (12%). On SiC those of a C adatom over a second-layer C, which may not be the measured centre, were 2.01 eV too high (62%). Against 46 measured levels of main-group defects in bulk crystals, placed in the middle of such stacks' channels, HSE06 gave a value for 43, and was 0.13 eV off on average (7% of the gap). That missed our marks, but beat predicting no change between like cases. Against 24 measured levels of transition metals placed likewise, HSE06 was 0.18 eV off on average (13% of the gap). That passed our check. Against 9 measured levels in insulators, which are less surely assigned, HSE06 gave a value for 7, and was 0.54 eV off on average (8% of the insulator's calculated gap), mostly too low. That missed our marks, but beat predicting no change between like cases. Against 36 measured valence offsets at insulators, HSE06 was 0.73 eV off on average (36% of their size), mostly too low. That missed our marks, but beat predicting no change between like cases. HSE06's isotropic hyperfine couplings were a median of 22% from 9 measured ones. That missed our marks, but beat predicting no change between like cases. This stack's HSE06 barrier for holes from Si into amorphous SiO₂, as a mean over its interfaces, is 0.61 eV (14%) under the median of 4 laboratories' measurements. This stack's HSE06 barrier for holes from amorphous HfO₂ into amorphous SiO₂, as a mean over its interfaces, is 0.54 eV (53%) under the median of 2 laboratories' measurements. This stack's HSE06 barrier for electrons from the valence edge of Si into amorphous SiO₂, as a mean over its interfaces, is 0.63 eV (15%) under the median of 2 laboratories' measurements. A 4×4 k-mesh moved r²SCAN's formation energies of seven defects by up to 0.03 eV (about 1%) in a stack on Si that is 12 Å wide, and a Si vacancy's by 0.18 eV (about 5%) in one of 11 Å. The search for forms had one round unless the method says two, and it can miss a lower one, above all in a glass. After one round, a harder search put some charge over 0.1 eV lower in r²SCAN in 18 of 70 random defects, by 0.55 eV on average (19% of those formation energies) and up to 1.3. After two, a third round did so in 8 of 50 others, by 0.47 eV on average (23% of those formation energies) and up to 1.0. A state with fewer than two unpaired electrons had our DFT code's light search for lower electronic states, and its standard one lowered none of 180 such states. In 139 defects, VASP's r²SCAN levels on the same structures differed by 0.02 eV on average (0.8% of the first layer's HSE06 gap). In 73 cases drawn at random, a wider search from another seed found a passivated form over 0.1 eV lower in r²SCAN for 21, by up to 3.44 eV (74% of its binding energy). In 69 cases, VASP's r²SCAN binding energy on the same structures differed by 0.03 eV on average (0.5%).", "notes": ["The passivated site is the clean stack's own, which was built round this H.", "In each charge the search preferred forms in which the passivant stays as a cap on that atom. One with other bonds can be lower.", "The lone interstitial: In HSE06's charge +1 it brings the new bonds Si47–H290 and Si52–H290. In HSE06's charge −1 it brings the new bond Si52–H290.", "Bare: In r²SCAN the search found a lower electronic state for charge +1, whose energy is given without a relaxation of its own.", "Bare: At a level outside the gap of Si, one of the two charges would in time give its carrier to those bands. It stays at the defect here, since this thin cell's gap is wider or its own atoms hold it.", "With the passivant: No other charge was run, as no form had an orbital at the defect that could take one in that range. This cell can't show a shallow level."], "conventions": "Edges, levels and orbitals count from each functional's own valence edge of Si, where that layer comes nearest to the bare defect, though a lone interstitial inside that layer counts from the edge at its own place. A built-in field makes that edge vary with depth, which moves any energy that changes the charge. A binding energy is what it takes to remove the passivant, and a reaction energy is negative where passivation gives energy off. An energy at an edge or at mid-gap has the Fermi level there in Si, and each defect in its lowest held charge. Atoms keep their numbers in the clean stack, added ones follow those, and z runs across the layers. Each near atom is at its periodic image nearest the defect, so a bond may cross the cell's edge. An IAO charge is an atom's charge in our DFT code's intrinsic atomic orbitals.", "band_edges_eV": {"HSE06": {"Si": {"valence": 0.0, "conduction": 1.13}, "amorphous HfO₂": {"valence": -3.22, "conduction": 2.34}, "amorphous SiO₂": {"valence": -3.77, "conduction": 3.7}}, "HISS": {"Si": {"valence": 0.0, "conduction": 1.41}, "amorphous HfO₂": {"valence": -3.63, "conduction": 2.73}, "amorphous SiO₂": {"valence": -4.29, "conduction": 4.25}}, "TASK": {"Si": {"valence": 0.0, "conduction": 1.0}, "amorphous HfO₂": {"valence": -2.97, "conduction": 2.35}, "amorphous SiO₂": {"valence": -3.56, "conduction": 4.93}}, "r²SCAN": {"Si": {"valence": 0.0, "conduction": 0.76}, "amorphous HfO₂": {"valence": -2.72, "conduction": 1.73}, "amorphous SiO₂": {"valence": -3.18, "conduction": 3.18}}, "G₀W₀ from HSE06, in the bulk crystal, on HSE06's scale, with no like correction to the defect's levels": {"known_error": "G₀W₀'s edges aren't shown to be better than the hybrids'. It has no vertex terms or vibrations, its gap of Si is 1.41 eV, or 26% over the 1.12 measured at room temperature, and a start from r²SCAN made seven crystals' gaps 6 to 15% narrower.", "Si": {"valence": -0.55, "conduction": 0.86}}}, "binding_energy_eV": {"against a free H atom": {"with both in charge 0": {"HSE06": 3.3, "HISS": 3.37, "r²SCAN": 3.32}, "at the valence edge": {"HSE06": 3.3, "HISS": 3.37, "r²SCAN": 3.32}, "at mid-gap": {"HSE06": 3.3, "HISS": 3.37, "r²SCAN": 3.32}, "at the conduction edge": {"HSE06": 2.95, "HISS": 3.07, "r²SCAN": 3.09}}, "against interstitial H, as found at one place 6.5 Å into the Si": {"at the valence edge, where HSE06 gives that the charge +1": {"HSE06": 1.87, "r²SCAN": 2.01}, "at mid-gap, where HSE06 gives that the charge +1": {"HSE06": 2.43, "r²SCAN": 2.39}, "at the conduction edge, where HSE06 gives that the charge −1": {"HSE06": 1.97, "r²SCAN": 2.15}}}, "reaction_energy_at_mid-gap_eV": {"exchanging atoms with H₂ molecules": {"HSE06": -1.03, "HISS": -1.11, "r²SCAN": -0.99}}, "effect on the gap of Si": {"bare, it has a deep level in the gap; with the passivant, it is neutral across the gap": ["HSE06", "HISS", "r²SCAN"]}, "lowest_held_charges_as_the_Fermi_level_rises_through_that_gap": {"bare": {"HSE06": ["0", "−1"], "HISS": ["+1", "0", "−1"], "TASK": ["0", "−1"], "r²SCAN": ["0", "−1"]}, "passivated": {"HSE06": ["0"], "HISS": ["0"], "r²SCAN": ["0"]}}, "charge_transition_levels_eV": {"bare": {"+1/0": {"HSE06": -0.08, "HISS": 0.0, "TASK": -0.31, "r²SCAN": -0.21}, "0/−1": {"HSE06": 0.78, "HISS": 1.11, "TASK": 0.64, "r²SCAN": 0.53}}, "passivated": "No deep level was found."}, "agreement_of_the_functionals": {"spread_of_the_binding_energy_at_mid-gap": "0.07 eV, or 2% of HSE06's binding energy", "all_give_the_reaction_with_the_elements_one_sign": true, "all_give_one_effect_on_the_gap": true}, "bare_at_mid-gap_in_HSE06": [{"charge": "0", "net_spin_moment_mu_B": 1, "atoms": [{"atom": "Si6", "bonds_angstrom": {"Si16": 2.327, "Si9": 2.335, "Si5": 2.417}, "bond_angles_degrees": [106.6, 108.1, 110.2], "iao_charge": -0.05, "iao_charge_in_the_clean_stack": 0.07}], "largest_move_of_a_host_atom_angstrom": {"within 5 Å": 0.12, "beyond": 0.08}, "hirshfeld_spins": {"Si6": 0.55}, "hyperfine_couplings_MHz": [{"atom": "Si6", "isotope": "Si-29", "isotropic": -261.4, "principal_values": [-399.3, -193.3, -191.6]}, {"atom": "Si21", "isotope": "Si-29", "isotropic": -48.1, "principal_values": [-53.8, -46.1, -44.5]}, {"atom": "Si22", "isotope": "Si-29", "isotropic": -42.4, "principal_values": [-47.7, -40.3, -39.1]}, {"atom": "Si5", "isotope": "Si-29", "isotropic": -10.8, "principal_values": [-21.4, -6.7, -4.3]}], "localised_orbitals": [{"eV": -0.37, "spin": "up", "filling": 1.0, "share_on_the_near_atoms": 0.71, "largest_shares": {"Si6": 0.36}}, {"eV": 1.11, "spin": "down", "filling": 0.0, "share_on_the_near_atoms": 0.71, "largest_shares": {"Si6": 0.36, "Si5": 0.06}}], "included_correction_for_periodic_images_eV": 0.0}], "passivated_in_HSE06": [{"charge": "0", "net_spin_moment_mu_B": 0, "atoms": [{"atom": "Si6", "bonds_angstrom": {"H116": 1.476, "Si16": 2.331, "Si9": 2.34, "Si5": 2.436}, "bond_angles_degrees": [106.7, 107.0, 108.7, 108.9, 110.9, 114.3], "iao_charge": 0.07, "iao_charge_in_the_clean_stack": 0.07}, {"atom": "H116", "bonds_angstrom": {"Si6": 1.476}, "iao_charge": -0.08, "iao_charge_in_the_clean_stack": -0.08}], "distances_across_the_defect_angstrom": {"Si6–H116": 1.48}, "largest_move_of_a_host_atom_angstrom": {"within 5 Å": 0.0, "beyond": 0.0}, "included_correction_for_periodic_images_eV": 0.0, "near_atoms_angstrom": {"H116": [0.24, 0.21, -0.67], "Si6": [-0.24, -0.21, 0.67], "Si9": [1.58, -1.02, 1.9], "Si16": [-1.11, 1.6, 1.85], "Si5": [-1.9, -1.98, 0.62], "O276": [1.02, -0.53, -2.8], "O213": [-0.86, 1.5, -2.59], "Si131": [-0.5, 0.03, -3.15], "O161": [-1.69, -0.91, -2.63], "O111": [2.27, -2.16, -0.98], "O115": [-2.34, -2.62, -0.83], "Si243": [2.35, -1.46, -2.44], "Si1": [3.07, -2.05, 0.47], "O117": [-2.63, 2.59, -0.91], "Si21": [-2.49, 0.32, 3.2], "Si22": [0.37, -2.49, 3.24], "Si257": [-2.01, 2.65, -2.41], "Si13": [-3.74, -1.0, 1.7], "Si14": [-0.93, -3.77, 1.76]}}], "hydrogen's_vibrations_in_r²SCAN": {"charge": "0", "stretches_with_only_that_bond's_atoms_moving_per_cm": [{"bond": "Si6–H116", "length_angstrom": 1.477, "with_H": {"harmonic": 2273, "anharmonic_fundamental": 2214}, "with_D": {"harmonic": 1635, "anharmonic_fundamental": 1605}}], "harmonic_modes_of_its_H_with_all_other_atoms_held_per_cm": [589, 607, 2240], "their_zero_point_energy_eV": {"H": 0.213, "D": 0.151}}, "run_times": ["r²SCAN relaxation in our DFT code, 42 runs (288 to 290 atoms): 79 to 645 s each on 16 vCPUs (AMD EPYC, Intel Xeon).", "search of the defect's forms with the learned potential PET-MAD, 4 runs (288 to 290 atoms): 200 to 848 s each on 16 vCPUs (AMD EPYC, Intel Xeon).", "r²SCAN single point with a search for lower states in our DFT code, 7 runs (288 to 290 atoms): 184 to 542 s each on 32 vCPUs (AMD EPYC).", "r²SCAN rough single points on the proposed forms in our DFT code, 7 runs (288 to 290 atoms): 38 to 255 s each on 16 vCPUs (AMD EPYC, Intel Xeon 6975P-C).", "HSE06 relaxation in our DFT code, 4 runs (289 to 290 atoms): 290 to 1,132 s each on 32 vCPUs (AMD EPYC).", "HSE06 single point with a search for lower states in our DFT code, 2 runs (289 atoms): 74 to 76 s each on one H100.", "HSE06 relaxation in our DFT code, 6 runs (288 to 290 atoms): 22 to 62 s each on one H200.", "HSE06 single point with a search for lower states in our DFT code, 6 runs (288 to 290 atoms): 65 to 81 s each on one H200.", "HISS single point with a search for lower states in our DFT code, 4 runs (288 to 289 atoms): 78 to 114 s each on one H200.", "TASK single point with a search for lower states in our DFT code, 4 runs (288 to 289 atoms): 185 to 533 s each on 32 vCPUs (AMD EPYC).", "r²SCAN relaxation in our DFT code, 2 runs (289 atoms): 12 to 24 s each on one H100.", "relaxations with a learned potential, and not DFT, 7 runs (289 to 290 atoms): 5 to 14 s each on one shared H100.", "r²SCAN single point with a search for lower states in our DFT code (289 atoms): 21 s on one H100.", "HSE06 relaxation in our DFT code (289 atoms): 31 s on one H100.", "HISS single point with a search for lower states in our DFT code (289 atoms): 101 s on one H100.", "r²SCAN displacements of hydrogen in our DFT code (289 atoms): 1,362 s on 16 vCPUs (Intel Xeon 6975P-C)."]}